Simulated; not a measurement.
{"formula": "Rb3Tl2I5", "space_group": "C2/m", "property": "point defect", "of": {"defect": "interstitial Tl"}, "method": {"name": "DD-RSH-CAM supercell at one k-point, with the atoms held where r²SCAN+rVV10 left them after a search in PBEsol, and corrected for its size", "program": "VASP 6.6.1, with our DFT code for the band gap and the permittivities, and pydefect 0.10.1 for the correction"}, "notes": ["Charges from +1 to −1 were calculated, in a supercell of 50 atoms whose images lie 12.4 Å apart. There, at one mean-value k-point, away from Γ, VASP relaxed ten defect structures with PBEsol, and then, with r²SCAN+rVV10, the best at each charge that the defect held. A relaxation stops, often at its first step in the second functional, once it is predicted to gain under 4 meV more in the first or 8 meV in the second, and that gain is counted. One that runs out of steps may have up to 50 meV left. The size correction (after Kumagai and Oba) uses a static permittivity of 6.9 to 8.9 by axis.", "VASP then ran DD-RSH-CAM on four of the defect's structures and on the perfect cell, with the atoms held. Those are the states that were stable in r²SCAN or might become so, and the hybrid hasn't tested any other charge. The valence-band top is the perfect cell's highest level, moved by r²SCAN's step from its k-point to the true top, and the gap of 4.8 eV is DD-RSH-CAM's by our DFT code. These values leave out spin–orbit coupling, which narrows the ground state's gap by 0.44 eV. DD-RSH-CAM's share of exact exchange falls from 100% at short range to 28% at long range, which is the inverse of the crystal's electronic permittivity, and is half way between at 0.4 Å.", "Each charge's spin was chosen at a k-point that splits degenerate levels, and in PBEsol unless another came close there, so a higher one may be the true one. Only its likeliest places were calculated, so a lower one may have been missed. Only the nearest neighbours are listed, so longer bonds may be left out.", "The remaining notes are on the crystal's structure and ground state.", "Without spin–orbit coupling, the gap in r²SCAN+rVV10 of a halide of Tl or Pb is typically about 10% too narrow.", "With spin–orbit coupling a gap in r²SCAN+rVV10 is usually too narrow, so it needn't be nearer the real one than the gap without."], "structure": {"cell": {"a": 16.777, "b": 5.072, "c": 12.377, "beta": 119.38}, "sites": [["Rb", "2a", 0, 0, 0], ["Rb", "4i", 0.2038, 0, 0.7958], ["Tl", "4i", 0.4021, 0, 0.5961], ["I", "2c", 0, 0, 0.5], ["I", "4i", 0.1962, 0, 0.3111], ["I", "4i", 0.402, 0, 0.1075]], "relaxed_in": "r²SCAN+rVV10", "starting_structure": "a calculated one from the Alexandria database"}, "values": {"host_band_gap_eV": 4.81, "stable_charges": [1, 0, -1], "transition_levels": [{"charges": "+1/0", "above_valence_band_eV": 3.16, "below_conduction_band_eV": 1.65}, {"charges": "0/-1", "above_valence_band_eV": 3.72, "below_conduction_band_eV": 1.08}]}, "ground_state": {"method": "r²SCAN+rVV10", "program": "our DFT code", "energy_above_hull_meV_per_atom": 13, "magnetic_order": "none"}, "notes_on_the_results": {"notes": ["As the Fermi level rises through the gap, the defect's charge goes from +1 to 0, then −1. (+1/0) lies 3.16 eV above the valence-band top and 1.65 eV below the conduction-band bottom. (0/−1) lies 3.72 eV above the valence-band top and 1.08 eV below the conduction-band bottom.", "Counting from the valence-band top, the study from r²SCAN+rVV10's energies, in HSE06's gap of 3.8 eV, has (+1/0) at 2.52 eV; (0/−1) at 3.05 eV. That puts (+1/0) 1.28 eV and (0/−1) 0.76 eV below HSE06's conduction-band bottom.", "At a charge of +1, it has 4 I at 3.20 to 3.35 Å, 2 Tl at 3.32 Å and 2 Rb at 3.64 Å. At a charge of 0, with one unpaired electron and 73% of the atoms' spin on two Tl, it has 1 Tl at 3.13 Å, 3 I at 3.29 Å and 3 Rb at 3.79 to 3.92 Å, and one Tl atom has moved 1.5 Å away from it. At a charge of −1, it has 2 Tl at 3.11 to 3.32 Å, 3 I at 3.35 to 3.39 Å and 2 Rb at 3.96 Å, and one Tl atom has moved 1.6 Å away from it.", "At a charge of −1, besides the usual starting structures, one of the structures began with this Tl in the void that it takes at a charge of +1, and one in another void that was used for the positive charges. In r²SCAN+rVV10 the best structure at −1 came from such a starting structure. Each new best structure was then relaxed at the charges beside its own too, and gave nothing clearly lower there. At −1, r²SCAN+rVV10 relaxed more than one structure, and the first was kept unless another lay over 0.05 eV lower, both with and without the size correction. At −1 the hybrid was also run on a structure that r²SCAN+rVV10 puts close to its best, and took the lower by its own energies, which needn't be r²SCAN+rVV10's choice."], "on_the_method": {"known_error": "This sort of defect wasn't checked systematically, but donors' levels deeper than 0.1 eV were 0.4 eV from measured ones on average, and anion vacancies' 0.2 eV."}}, "run_times": {"this_property": ["Our DFT code, r²SCAN DFPT permittivity and Born charges with their ground state (10 atoms, 20 k-points, further k-points of its own for the field's response): 24 s on 16 vCPUs (Intel Xeon).", "Our DFT code, RPA@r²SCAN dielectric matrix at one q-point with its ground state (10 atoms, 3 k-points, 1,914 empty bands, 150 eV screening cutoff): 36 s on 16 vCPUs (AMD EPYC).", "Our DFT code, DD-RSH-CAM single point (10 atoms, 16 k-points): 50 s on 16 vCPUs (AMD EPYC).", "Our DFT code, DD-RSH-CAM's screened stand-in single point with band energies (10 atoms, 16 k-points, bands at 4 k-points): 2.9 min on 16 vCPUs (Intel Xeon).", "Our DFT code, r²SCAN single point, 2 runs (10 atoms): 10 s (20 k-points) and 22 s (108 k-points) on 4 vCPUs (Intel Xeon).", "Our DFT code, r²SCAN single point with band energies (10 atoms, 20 k-points, bands at 62 k-points): 12 s on 16 vCPUs (Intel Xeon).", "Our DFT code, r²SCAN single point with band energies, 2 runs (10 atoms): 16 s (54 k-points, bands at 4 k-points) and 44 s (20 k-points, bands at 44 k-points) on 4 vCPUs (Intel Xeon).", "Our DFT code, HSE06 single point with band energies (10 atoms, 16 k-points, bands at 4 k-points): 77 s on 16 vCPUs (AMD EPYC).", "Our DFT code, r²SCAN DFPT Γ-point phonons, permittivity and Born charges with their ground state (10 atoms, 20 k-points, further k-points of its own for the field's response): 71 s on 16 vCPUs (Intel Xeon).", "pydefect, finite-size charge corrections, 13 runs: 1 to 4 s each on 4 vCPUs, summing to 28 s.", "Its runs, timed or not, include those on the perfect crystal, and the semilocal search for the defect's structures."]}}